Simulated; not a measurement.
{"formula": "C2H8CoMoN2O4", "space_group": "P2_1/c", "property": "one free layer's structure and bands, and the energy to peel it off the crystal", "method": {"name": "r²SCAN+rVV10, with HSE06 for the gap that is marked so", "program": "dft", "known_error": "Layers with moments or a Hubbard U are all but untested against measurement, and in our tests of r²SCAN+rVV10 on others its exfoliation energies lay within the wide scatter of measurements for three crystals and 35% under the one measurement for a fourth, the gaps of 11 monolayers were on average a fifth narrower than tunnelling spectra give on a substrate (which itself narrows them), and the ionisation energies of three dichalcogenides were within 0.15 eV of the usual values on a substrate, so that with the narrow gaps their affinities came out 0.4 to 0.6 eV too large, while wide-gap BN's ionisation energy was 1.5 eV too small. Those tests were all without HSE06."}, "notes": ["X lies along the layer's a, and Y along its b.", "Here k is in the reciprocal vectors of the layer's cell.", "The layer's values leave out spin–orbit coupling.", "The free layer keeps the order of spins that it has within the crystal, and no other was tried.", "The shortest contact between the crystal's layers is H–O.", "The layer was relaxed with about 14 Å of vacuum between its images, keeping its symmetry, and wasn't tested for distortions or unstable vibrations. Its cell is converged to about 0.3% by its stress, with any steps made between relaxations in fixed cells.", "The space group and the ground state are the bulk crystal's, as are the sizes of the errors in the later notes, though their warnings about the method hold for the layer too.", "The remaining notes are on the crystal's structure and ground state.", "Without a U, the gap in r²SCAN+rVV10 of a compound with moments on an open d shell can be several times too narrow.", "r²SCAN+rVV10 can choose the wrong magnetic order, or give one to a crystal that really has none."], "caution": "Some of these results are doubtful; see the notes after them.", "structure": {"free_layer": {"layer_group_in_its_standard_setting": "p2_1/b11", "cell": {"a": 7.069, "b": 9.53, "gamma": 90.0}, "columns": ["element", "x", "y", "height_Å", "moment_within_its_sphere_μB"], "atoms": [["N", 0.4016, 0.5589, -3.276, 0.02], ["N", 0.9016, 0.9411, -3.276, 0.02], ["N", 0.378, 0.3138, -1.747, 0.02], ["N", 0.878, 0.1862, -1.747, 0.02], ["N", 0.122, 0.8138, 1.747, 0.02], ["N", 0.622, 0.6862, 1.747, 0.02], ["N", 0.0984, 0.0589, 3.276, 0.02], ["N", 0.5984, 0.4411, 3.276, 0.02], ["H", 0.3901, 0.4222, -4.978, 0.0], ["H", 0.8901, 0.0778, -4.978, 0.0], ["H", 0.1929, 0.4194, -3.884, 0.0], ["H", 0.6929, 0.0806, -3.884, 0.0], ["H", 0.4037, 0.2054, -3.62, 0.0], ["H", 0.9037, 0.2946, -3.62, 0.0], ["H", 0.3238, 0.6421, -3.598, 0.0], ["H", 0.8238, 0.8579, -3.598, 0.0], ["H", 0.04, 0.9171, -3.467, 0.0], ["H", 0.54, 0.5829, -3.467, 0.0], ["H", 0.0899, 0.1797, -3.188, 0.0], ["H", 0.5899, 0.3203, -3.188, 0.0], ["H", 0.2503, 0.2681, -1.595, 0.0], ["H", 0.7503, 0.2319, -1.595, 0.0], ["H", 0.469, 0.2636, -1.117, 0.0], ["H", 0.969, 0.2364, -1.117, 0.0], ["H", 0.031, 0.7636, 1.117, 0.0], ["H", 0.531, 0.7364, 1.117, 0.0], ["H", 0.2497, 0.7681, 1.595, 0.0], ["H", 0.7497, 0.7319, 1.595, 0.0], ["H", 0.4101, 0.6797, 3.188, 0.0], ["H", 0.9101, 0.8203, 3.188, 0.0], ["H", 0.46, 0.4171, 3.467, 0.0], ["H", 0.96, 0.0829, 3.467, 0.0], ["H", 0.1762, 0.1421, 3.598, 0.0], ["H", 0.6762, 0.3579, 3.598, 0.0], ["H", 0.0963, 0.7054, 3.62, 0.0], ["H", 0.5963, 0.7946, 3.62, 0.0], ["H", 0.3071, 0.9194, 3.884, 0.0], ["H", 0.8071, 0.5806, 3.884, 0.0], ["H", 0.1099, 0.9222, 4.978, 0.0], ["H", 0.6099, 0.5778, 4.978, 0.0], ["Co", 0.3665, 0.5283, -1.199, 2.53], ["Co", 0.8666, 0.9717, -1.199, 2.53], ["Co", 0.1335, 0.0283, 1.199, 2.53], ["Co", 0.6334, 0.4717, 1.199, 2.53], ["Mo", 0.3625, 0.9006, -1.508, 0.03], ["Mo", 0.8625, 0.5994, -1.508, 0.03], ["Mo", 0.1375, 0.4006, 1.508, 0.03], ["Mo", 0.6375, 0.0994, 1.508, 0.03], ["C", 0.3468, 0.427, -3.927, 0.0], ["C", 0.8468, 0.073, -3.927, 0.0], ["C", 0.4365, 0.3066, -3.153, 0.0], ["C", 0.9365, 0.1934, -3.153, 0.0], ["C", 0.0635, 0.8066, 3.153, 0.0], ["C", 0.5635, 0.6934, 3.153, 0.0], ["C", 0.1532, 0.927, 3.927, 0.0], ["C", 0.6532, 0.573, 3.927, 0.0], ["O", 0.3166, 0.8713, -3.191, 0.02], ["O", 0.8166, 0.6287, -3.191, 0.02], ["O", 0.0784, 0.5047, -1.359, 0.04], ["O", 0.5784, 0.9953, -1.359, 0.04], ["O", 0.16, 0.9946, -0.86, 0.05], ["O", 0.66, 0.5054, -0.86, 0.05], ["O", 0.3806, 0.7349, -0.714, 0.04], ["O", 0.8806, 0.7651, -0.714, 0.04], ["O", 0.1194, 0.2349, 0.714, 0.04], ["O", 0.6194, 0.2651, 0.714, 0.04], ["O", 0.34, 0.4946, 0.86, 0.05], ["O", 0.84, 0.0054, 0.86, 0.05], ["O", 0.4216, 0.0046, 1.359, 0.04], ["O", 0.9216, 0.4953, 1.359, 0.04], ["O", 0.1834, 0.3713, 3.191, 0.02], ["O", 0.6834, 0.1287, 3.191, 0.02]], "relaxed_in": "r²SCAN+rVV10"}, "bulk_crystal": {"cell": {"a": 10.19, "b": 9.518, "c": 7.089, "beta": 106.93}, "sites": [["N", "4e", 0.1638, 0.049, 0.2604], ["N", "4e", 0.3282, 0.691, 0.8045], ["H", "4e", -0.0059, 0.5946, 0.6788], ["H", "4e", 0.1073, 0.5931, 0.5283], ["H", "4e", 0.1293, 0.1308, 0.1667], ["H", "4e", 0.1391, 0.6943, 0.2507], ["H", "4e", 0.1415, 0.0731, 0.3884], ["H", "4e", 0.1794, 0.6897, 0.9538], ["H", "4e", 0.3452, 0.7388, 0.6859], ["H", "4e", 0.3942, 0.7382, 0.924], ["Co", "4e", 0.377, 0.025, 0.3127], ["Mo", "4e", 0.3413, 0.1026, 0.7923], ["C", "4e", 0.1012, 0.5856, 0.679], ["C", "4e", 0.184, 0.703, 0.8028], ["O", "4e", 0.1693, 0.1337, 0.6689], ["O", "4e", 0.3548, 0.0093, 0.0143], ["O", "4e", 0.4115, 0.0064, 0.624], ["O", "4e", 0.424, 0.2324, 0.346]], "relaxed_in": "r²SCAN+rVV10", "starting_structure": "a measured one from the Crystallography Open Database"}}, "values": {"exfoliation_energy_meV_per_Å2": 14.6, "exfoliation_energy_meV_per_atom": 14, "layer_band_gap_eV": 1.57, "layer_gap_is_direct": null, "layer_least_direct_gap_within_one_spin_eV": 1.57, "layer_least_direct_gap_at": "a point 0.3 of the way from Γ to X", "layer_band_gap_hse06_eV": 3.88, "layer_ionisation_energy_eV": 4.07, "layer_electron_affinity_eV": 2.5, "layer_magnetic_order": "ferromagnetic", "layer_net_moment_μB_per_formula_unit": 3.0, "layer_thickness_between_outermost_nuclei_Å": 9.96, "layer_strain_when_freed_percent": {"least": -0.3, "greatest": 0.1}, "layer_spacing_in_the_crystal_Å": 9.75, "shortest_contact_between_layers_Å": 2.26}, "ground_state": {"method": "r²SCAN+rVV10", "program": "dft", "energy_above_hull_meV_per_atom": 78, "magnetic_order": "ferromagnetic", "kind_of_order_is_decided_in_this_method": false}, "notes_on_the_results": {"notes": ["The layer's gap comes out indirect, with its valence top at Γ and its conduction bottom at a point near k = (0.2, 0.08), but by under 0.1 eV, too little for the method to settle.", "In HSE06, by the DFT code, at the same positions and without spin–orbit coupling, the layer's gap is 3.88 eV. The crystal's gap in HSE06 is 3.83 eV.", "The remaining notes are on the crystal's structure and ground state.", "The magnetic order is undecided, since the lowest states are too close to rank with confidence.", "The gap depends on the order: in r²SCAN+rVV10 and on the same k-points, another state, with opposed spins and no net moment, has a gap that is 0.11 eV wider."]}, "run_times": {"this_property": ["r²SCAN+rVV10 single point, 4 runs (72 atoms, 36 k-points, spin-polarised): 89 s to 3.3 min each on 4 vCPUs, summing to 9.8 min.", "r²SCAN+rVV10 single point, 3 runs (72 atoms, spin-polarised): from 5 s (12 k-points, cell with vacuum) to 6 s (36 k-points) on one H100 GPU, summing to 16 s.", "r²SCAN+rVV10 single point, 3 runs (72 atoms, spin-polarised): from 27 s (36 k-points) to 54 s (12 k-points, cell with vacuum) on 16 vCPUs, summing to 2.2 min.", "r²SCAN+rVV10 relaxation in a fixed cell, 5 runs (72 atoms, spin-polarised): from 71 s to 2.2 min (both of those: 12 k-points, cell with vacuum, 7 steps) on 16 vCPUs, summing to 7.6 min.", "r²SCAN+rVV10 relaxation in a fixed cell (72 atoms, 12 k-points, spin-polarised, cell with vacuum, 7 steps): 8 s on one H100 GPU.", "r²SCAN+rVV10 single point with band energies, 2 runs (72 atoms, 12 k-points, spin-polarised, cell with vacuum): 74 s (bands at 12 k-points) and 1.8 min (bands at 40 k-points) on 16 vCPUs (AMD EPYC).", "HSE06 single point with band energies, 2 runs (72 atoms, spin-polarised): 1.9 min (12 k-points, bands at 2 k-points) and 3.2 min (4 k-points, bands at 3 k-points, cell with vacuum) on 32 vCPUs (AMD EPYC).", "Together these used 6.7 vCPU-hours and 24 s of an H100."]}}